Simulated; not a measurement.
{"material": "amorphous Ta₇₄Hf₂₆ oxide", "family": "amorphous high-κ oxides", "design": {"base": "Ta", "second": "Hf", "second_percent": 26, "third": null, "third_percent": 0, "fourth": null, "fourth_percent": 0, "nitrogen": 0}, "nominal_atomic_percent": {"Hf": 7.72, "O": 70.33, "Ta": 21.96}, "method": "One cell of this glass, which learned potentials quenched from the melt and DFT then relaxed. One cell's values scatter about the glass's. Springs kept the hot anions from pairing. So fast a quench leaves more disorder than a real glass has, and the composition may really crystallise or unmix. VASP then calculated the cells in r²SCAN+rVV10 at one k-point, without spin. A cell counts as relaxed if no force is over 0.15 eV/Å. A learned potential proposes how the ions follow a strain or a field, and directions in which it slides are pinned. That can leave one cell's modulus a fifth too high. The moduli are Voigt's averages, an upper bound. Neighbours are counted within 1.32 times the cation's usual distance to its three nearest anions, and their means are over the cations. The mean bond length averages each kind of bond's median. The formation energy is from the elements' crystals and molecules, whose runs had their own cutoff and k-meshes, with no correction. The electrons' responses are plain r²SCAN's. The spectrum is of independent electrons on a finer mesh, with the empty bands raised by HSE06's shift. Tauc's line is fitted where α is 30,000 to 200,000 per cm, and no gap is given where it ends well below the cells' lowest transitions. The index is at 633 nm, from ε∞ in a finite field, with that spectrum's dispersion.", "check_against_measurements": {"summary": "Against measurements on dense films and bulk glasses of oxides and oxynitrides, this method's mean error, and its root-mean-square error in a change, were: density 1% low and 5% (45 cases); Young's modulus 18% low and 21% (29 cases); index 1% high and 3% (34 cases); dielectric constant κ 3% low and 37% (76 cases); Tauc gap 13% low and 23% (31 cases, and 1 with no value). Over amorphous materials of all sorts, they were 1% high and 2% for 50 bond lengths, and 1% high and 13% for 53 coordination numbers. No formation energy or thermal conductivity was compared.", "properties": {"density": {"bar": "met", "least_change_taken_as_resolved": "12%"}, "Young's modulus": {"bar": "missed, with an error in a change of 21% (23% among films), against a bar of 11% and 64% for predicting no change", "least_change_taken_as_resolved": "26%"}, "refractive index": {"bar": "missed, with an error in a change of 4.1% among films, against a bar of 3.5% and 19% for predicting no change", "least_change_taken_as_resolved": "7%"}, "dielectric constant κ": {"bar": "missed, with an error in a change of 37% (45% among films), against a bar of 15% and 90% for predicting no change", "least_change_taken_as_resolved": "57%"}, "Tauc gap": {"bar": "missed, with an error in a change of 23%, against a bar of 9% and 39% for predicting no change", "least_change_taken_as_resolved": "26%"}, "mean bond length": {"bar": "missed, with an error in a change of 2.7% among films, against a bar of 2% and 22% for predicting no change", "least_change_taken_as_resolved": "4%"}, "mean coordination number": {"bar": "missed, with an error in a change of 13% (15% among films), against a bar of 10% and 69% for predicting no change", "least_change_taken_as_resolved": "17%"}}}, "atoms_in_the_cell": {"Hf": 8, "O": 71, "Ta": 22}, "density_g_per_cm3": 7.991, "youngs_modulus_gpa": 120.298, "mean_coordination": 5.9, "mean_bond_length_angstrom": 2.009, "formation_energy_ev_per_atom": -3.194, "bulk_modulus_gpa": 77.318, "shear_modulus_gpa": 48.48, "failures": [], "structure_from_the_learned_potential": {"cubic_cell_side_angstrom": 11.142, "positions_angstrom": {"Hf": [[4.87, 5.532, 1.766], [3.694, 5.658, 6.846], [1.145, 2.316, 1.782], [2.929, 3.622, 9.743], [7.333, 0.799, 9.902], [4.41, 1.931, 1.369], [1.342, 5.815, 3.735], [10.431, 1.476, 8.797]], "O": [[4.895, 9.727, 4.495], [9.927, 9.365, 10.188], [6.249, 8.815, 10.358], [1.199, 4.477, 10.56], [8.485, 9.257, 6.074], [4.074, 0.131, 0.168], [8.862, 5.636, 3.059], [9.235, 0.359, 2.056], [2.155, 10.258, 8.536], [2.196, 10.477, 3.783], [10.886, 9.116, 1.438], [9.355, 5.241, 0.505], [6.216, 5.368, 0.137], [0.822, 0.164, 1.499], [1.957, 5.561, 5.648], [8.61, 6.705, 5.742], [6.218, 2.264, 4.61], [0.318, 0.409, 10.186], [7.518, 2.996, 10.379], [5.459, 0.467, 8.987], [6.121, 9.548, 1.779], [2.588, 2.45, 0.428], [1.8, 8.019, 3.562], [2.143, 4.417, 7.868], [4.735, 7.385, 0.99], [10.149, 4.76, 6.629], [6.499, 1.229, 0.683], [3.774, 9.203, 9.886], [2.834, 1.791, 2.867], [2.523, 9.159, 6.266], [8.084, 7.359, 8.564], [10.725, 6.633, 4.55], [8.032, 10.409, 0.175], [9.374, 0.747, 5.562], [5.347, 0.63, 2.725], [7.816, 10.203, 8.721], [1.336, 0.389, 6.128], [5.078, 3.546, 2.454], [8.425, 1.421, 8.171], [10.237, 3.417, 9.515], [10.357, 10.799, 7.703], [5.986, 5.725, 3.385], [7.306, 4.671, 8.454], [4.871, 2.89, 10.616], [0.268, 6.55, 1.831], [3.522, 5.058, 0.112], [4.594, 4.317, 5.58], [3.17, 7.073, 8.204], [10.352, 2.69, 1.273], [0.28, 2.446, 7.384], [2.904, 9.248, 1.283], [2.878, 1.731, 9.007], [0.075, 4.236, 4.485], [6.629, 0.12, 6.305], [1.71, 7.284, 10.721], [0.229, 1.498, 3.688], [3.934, 7.074, 5.264], [8.938, 3.09, 3.987], [2.003, 2.91, 5.395], [9.248, 1.238, 10.611], [4.544, 4.574, 8.689], [7.593, 0.201, 3.772], [3.968, 0.957, 5.34], [0.63, 8.299, 8.091], [5.729, 6.478, 7.043], [11.056, 9.257, 5.396], [7.476, 4.614, 5.581], [2.982, 6.003, 2.426], [1.297, 4.305, 2.176], [8.428, 7.634, 0.462], [9.062, 8.289, 3.148]], "Ta": [[8.116, 8.641, 10.001], [7.17, 11.081, 1.893], [2.186, 8.233, 9.16], [5.963, 4.117, 4.427], [1.428, 9.579, 2.266], [9.485, 1.342, 3.819], [0.803, 9.947, 6.998], [5.66, 0.414, 4.664], [1.794, 5.65, 0.694], [3.701, 0.138, 9.457], [7.445, 6.079, 7.25], [10.292, 10.766, 0.315], [9.584, 8.182, 4.919], [3.318, 8.688, 4.721], [9.327, 3.466, 11.065], [6.041, 4.229, 9.89], [2.233, 1.217, 4.677], [9.437, 4.925, 4.821], [8.339, 10.936, 6.963], [9.527, 6.816, 1.765], [4.791, 9.074, 0.461], [0.826, 3.979, 6.494]]}}, "structure_relaxed_by_dft": {"cubic_cell_side_angstrom": 11.079, "positions_angstrom": {"Hf": [[4.879, 5.488, 1.74], [3.698, 5.597, 6.831], [1.146, 2.239, 1.701], [2.932, 3.559, 9.652], [7.269, 0.819, 9.873], [4.413, 1.875, 1.353], [1.345, 5.757, 3.705], [10.377, 1.526, 8.781]], "O": [[4.925, 9.651, 4.515], [9.921, 9.354, 10.122], [6.221, 8.727, 10.262], [1.209, 4.37, 10.49], [8.461, 9.257, 6.099], [4.053, 0.08, 0.173], [8.834, 5.729, 2.998], [9.164, 0.309, 2.052], [2.014, 10.201, 8.555], [2.201, 10.385, 3.778], [10.747, 8.932, 1.499], [9.456, 5.294, 0.525], [6.238, 5.349, 0.138], [0.768, 0.059, 1.545], [1.938, 5.573, 5.638], [8.496, 6.709, 5.637], [6.213, 2.244, 4.562], [0.36, 0.554, 10.229], [7.494, 2.997, 10.412], [5.412, 0.425, 8.946], [6.043, 9.401, 1.769], [2.613, 2.359, 0.377], [1.852, 7.915, 3.613], [2.126, 4.393, 7.828], [4.615, 7.278, 0.865], [10.049, 4.849, 6.572], [6.464, 1.197, 0.716], [3.728, 9.135, 9.772], [2.816, 1.748, 2.816], [2.549, 9.148, 6.31], [8.112, 7.301, 8.497], [10.66, 6.669, 4.479], [7.968, 10.32, 0.185], [9.295, 0.863, 5.524], [5.298, 0.569, 2.722], [7.789, 10.185, 8.684], [1.325, 0.412, 6.108], [5.08, 3.506, 2.428], [8.361, 1.481, 8.155], [10.169, 3.439, 9.503], [10.295, 10.792, 7.683], [5.972, 5.721, 3.363], [7.314, 4.574, 8.412], [4.883, 2.813, 10.514], [0.378, 6.504, 1.857], [3.538, 4.955, 0.103], [4.539, 4.259, 5.514], [3.156, 7.015, 8.159], [10.255, 2.637, 1.321], [0.226, 2.485, 7.321], [2.868, 9.146, 1.287], [2.839, 1.702, 8.878], [0.038, 4.236, 4.444], [6.559, 0.161, 6.333], [1.652, 7.188, 10.637], [0.233, 1.494, 3.66], [3.971, 7.038, 5.312], [8.835, 3.134, 3.854], [1.956, 2.945, 5.34], [9.182, 1.198, 10.557], [4.53, 4.529, 8.612], [7.545, 0.174, 3.776], [3.927, 0.988, 5.313], [0.586, 8.194, 7.959], [5.748, 6.389, 7.053], [10.999, 9.265, 5.304], [7.446, 4.575, 5.54], [2.997, 5.901, 2.426], [1.303, 4.206, 2.147], [8.434, 7.608, 0.424], [8.898, 8.359, 3.134]], "Ta": [[8.084, 8.613, 9.893], [7.101, 10.935, 1.908], [2.113, 8.151, 9.084], [5.925, 4.086, 4.374], [1.41, 9.428, 2.318], [9.412, 1.38, 3.751], [0.767, 9.897, 6.948], [5.615, 0.41, 4.679], [1.803, 5.556, 0.687], [3.645, 0.112, 9.396], [7.47, 5.993, 7.207], [10.221, 10.728, 0.33], [9.488, 8.192, 4.88], [3.332, 8.639, 4.761], [9.277, 3.528, 11.068], [6.025, 4.201, 9.83], [2.178, 1.251, 4.643], [9.335, 4.96, 4.713], [8.304, 10.967, 6.928], [9.584, 6.977, 1.755], [4.741, 8.985, 0.407], [0.772, 4.037, 6.455]]}}, "run_times": ["melt and quench on the learned potential PET-MAD-S 1.6 (with VASP's single points, to correct its pressure), 6 runs (98 to 101 atoms): 5,950 to 6,920 s each on 4 vCPUs (AMD EPYC).", "r²SCAN+rVV10 relaxation in VASP, 6 runs (98 to 101 atoms): 544 to 2,208 s each on 16 vCPUs (AMD EPYC, Intel Xeon).", "r²SCAN response to a field in VASP, 4 runs (98 to 101 atoms): 1,351 to 2,554 s each on 16 vCPUs (AMD EPYC, Intel Xeon).", "r²SCAN+rVV10 force constants in VASP, 4 runs (98 to 101 atoms): 688 to 863 s each on 16 vCPUs (AMD EPYC).", "r²SCAN+rVV10 elastic constants in VASP, 6 runs (98 to 101 atoms): 892 to 2,229 s each on 16 vCPUs (AMD EPYC, Intel Xeon).", "HSE06 levels in VASP, 4 runs (98 to 101 atoms): 220 to 364 s each on 16 vCPUs (AMD EPYC, Intel Xeon).", "r²SCAN optical spectrum in VASP, 4 runs (98 to 101 atoms): 590 to 895 s each on 16 vCPUs (AMD EPYC)."]}